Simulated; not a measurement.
{"film": "RuAl", "face": "RuAl(100)", "precursor": "Ru(EtCp)2", "co_reactants": ["Al(C2H5)3"], "abbreviations": {"EtCpH": "1-ethylcyclopentadiene, C7H10", "EtCp": "ethylcyclopentadienyl, C7H9"}, "about": "A calculated cycle of thermal atomic layer deposition (ALD), in growth on one face of the film itself, so it says nothing of nucleation on another material. Its values are calculated, and use a measurement only where they say so. The precursor and the process may never have been tried, and volatility wasn't calculated. * marks an adsorbed species, (g) a gas and (s) a solid. Formulas show which atoms are joined, and no multiple bonds.", "caveat": "In rev-vdW-DF2's tests of this slab with Cl, CO and an adatom, a finer k-mesh than the energies' moved an energy of adsorption by up to 0.02 eV (0.9%), a wider cell (where the site was the same) by 0.02 eV (0.9%), and more held layers by 0.02 eV (1.2%), where the percentages are of those energies' mean size.", "series": ["Thermal ALD on RuAl(100) with Al(C2H5)3, in which the metal's precursor changes", "Thermal ALD on RuAl(100) from Ru(EtCp)2, in which the co-reactant changes", "Thermal ALD from Ru(EtCp)2 and Al(C2H5)3, in which the film or its face changes"], "conditions": "Ru(EtCp)2 at 10 Pa for 2 s, then Al(C2H5)3 at 100 Pa for 10 s, each followed by 5 s in vacuum. Single Al(C2H5)3 units are in equilibrium with larger molecules, which are taken to land as such units with no barrier.", "method": {"slab": "The slab was cut from the crystal at rev-vdW-DF2's lattice (a = 2.993 Å), and is 8.8 Å thick, with its lowest 57% of atoms held and Al outermost. In rev-vdW-DF2 it had the lowest surface energy of 8 endings of 5 low-index faces that aren't polar, each in its smallest cell, at chemical potentials midway between those of the film's equilibria with its two neighbouring solids.", "dft": "Plane-wave PAW DFT in our DFT code. Each adsorbed fragment and each step was calculated alone on a slab about 11 to 14 Å wide. Learned potentials proposed poses and paths, and rev-vdW-DF2 gave the structures and the adsorbates' harmonic vibrations. r²SCAN+rVV10, optB88-vdW and RPBE are single points on those. optB88-vdW is close kin to rev-vdW-DF2, so their agreement shows little. RPBE has no dispersion, and can leave a molecule unbound on those structures, which acts as a false barrier to its landing, so its kinetics means little for bulky precursors.", "network": "The steps were listed by rule: the loss of each ligand, the scissions of small fragments, chosen transfers of H and of ligands, and the ways to volatile products. A step outside that list may be faster. A metal complex or silane that any of our cycles doses is taken only in the pose in which it lands, even where a step makes it on the face. Some have a form that is lower by 0.2 to about 2 eV, so such a step can be far too slow. A larger ligand breaks down only by the one or two routes that a rough search with the learned potential PET-MAD found easiest, and takes H in one order. That choice matters: for one Ru precursor, adding other cycles' carbon fragments cut the growth 7 to 600 times, and the precursor's own deposition thousands of times. The co-reactant by itself runs on all this cycle's steps, which depend on the precursor's ligands, so its own deposit, and whether growth counts as self-limited, can differ greatly between cycles on one face.", "rates": "Harmonic transition-state theory, on the adsorbates' own modes less a saddle's lowest, with those under 50 cm⁻¹ raised to that, and ideal gases with their full entropy. There's no tunnelling, and equivalent paths count once. Diffusion and a molecule's landing in its adsorbed state are assumed to have no barrier. An atom joins or leaves a solid, with no barrier, as a bare adatom. On a flat face a lone one usually lies well above the solid, so the last ligand may leave more easily at a real step or island. A metal atom can also do so with one of the face's O, as at a kink, and in a further run with one halogen. Either can give etching, which may or may not be real. Where DFT's layers of a compound film's own elements, or of Al or Zn, gather into islands, atoms also pass straight between those and the solids, which can speed etching as well as growth, though a step's values are a lone adatom's. Other atoms first have to leave theirs.", "simulation": "Our own mean-field rate equations, with 15 sites a nm² and nothing fitted to measurements, ran from the clean face for up to 100 cycles. Residues can go on building up for thousands, so even a growth that isn't marked as still changing may later fall, or stop. By-products never return, one with a metal, Si or B but no C or H leaves no faster than its vapour pressure in that functional allows (where it isn't also a reactant, and the calculated solids and 100 Pa of O2 can make it up; RPBE's is often many powers of ten above the others', and can give false etching), and the face keeps its structure. In a cycle, residues stay on top and block the face, and a solid that their chemical potentials favour is only noted. The precursor was also run by itself, on the steps that all its cycles on this face share, and once more with its metal's carbides, nitrides, oxides and phosphides free to grow and one atomic layer of the film within reach. Any carbon of its own can also become graphite, with no barrier, in a third such run, and in no other. In those three its own O, and its N except on a nitride, are crowded as its other fragments are. No other solid has a surface of its own, so the model can miss the growth of an oxide that ends a real window. The cycles ended sooner only where they repeated exactly, or were very slow to integrate. Any others are marked as still changing if their deposit varied by over 5% plus 0.005 atoms a nm² in the last 30, unless they swing. A swing's mean can depend on the time steps. The metal and each calculated compound of the film's two elements can grow, with no barrier to nucleation or to mixing, though a bare metal atom reaches a compound only through its pure solid, and one atomic layer of the earlier film can react in each cycle, or in the whole of a reactant's run by itself. Many windows rest on that depth. Bare foreign adatoms that are under 1e-20 a site name no solid, unless the face also holds islands of them, or bare carbon chains.", "crowding": "A fragment's binding weakens as in DFT's layers of it, or of one with the same two or more atoms other than H, and steeply beyond the densest, which a small cell can make too sharp for a large ligand. Any other, and NH3, is raised by the layer's spreading pressure times its van der Waals footprint, and if it's volatile by at most its binding. Any attraction in DFT's layers is left out, unless single atoms gather into islands. A gas with a calculated vapour pressure counts as volatile above 1e-4 Pa, a sharp switch that can itself start or stop the growth. Only this cycle's own layers lend their curves, so another cycle on this face may crowd the same fragment differently. A molecule that may lie on top of the layer takes almost no room, so one that evaporates slowly can pile up past a layer. A metal complex's saddle is raised as its reactants are, and any other by the mean of its two sides. There are no hydrogen bonds between unlike species, so NH3 and H2O are hindered too much. In 5678 of our rev-vdW-DF2 calculations of a fragment or a saddle in a layer of another, made after this rule was chosen, the mean rise was 0.52 eV, and 0.80 eV by this rule, whose mean error was 0.50 eV (77% of the rises' mean size). 40% of those layers were of O, CO, Cl or F, and 75% on pure metals. A full layer can jam, since a step's products need their whole size in it, which can give a false lack of growth. Growth can be very sensitive to those sizes: making one residue 7% smaller cut one cycle's a hundredfold, and giving fragments that differ only in H their own sizes, in place of one, moved some onsets by over 200 K, in several functionals alike. The model also assumes that H crowds only H, that bare metal atoms crowd only each other, that a co-reactant's own O, N, halogen, Si, B, Al or Zn species crowd only each other (but for O beside a halide or oxide precursor), and that all the rest crowd each other. In DFT's layers those groups do crowd each other. The assumption stands in for a real layer's defects and for reactions on top of it, so the groups' amounts can add up to more than a real face holds. One further run has a single group. Where a layer was calculated in two cells, and its lone fragment binds more strongly in the wider one than in the narrower, that gain is left out, as is any smaller repulsion."}, "checks_against_measurements": ["This model missed our pass mark against published processes (70% of each outcome right, and temperatures within 50 K, better than guessing their median and 75% in order). So did an earlier version, whose cases guided its changes. It ran at its own doses, on flat faces, and is fitted to no case, but wasn't built blind to any. Growth counted, self-limited or not, at any temperature that the paper tried, unless one foreign solid stayed favoured. The figures are rev-vdW-DF2's. Its new cases are too few for a pass. Of 6 processes that grew the metal, it grew it in 3, but all of those are just old cases with one more dose. In 6 that grew an oxide or a nitride, it grew no metal, but nothing else either. For 7 precursors, its temperatures of decomposition were a mean 219 K from the published ones (42% of the absolute temperature; +162 K with its sign), or 120 K (23%; +40 K) if their carbon can become graphite, against 85 K for guessing their median. Many of the published ones are only upper bounds, and one is disputed. On the old cases, which are no test of the changes, it grew the metal in 19 of the 24 that did (RPBE in 4, and rev-vdW-DF2 in 2 if every adsorbate crowds every other), and wrongly in 3 of the 11 that didn't. It was off by 78 K (16%; +58 K) in 18 lowest reported temperatures of growth, against 47 K for guessing, and by 267 K (50%; +255 K) in 8 of decomposition, or 126 K (24%; +37 K) with graphite, against 86 K. Temperatures outside 50 to 650 °C count as those ends, and without graphite 9 of the 15 precursors didn't decompose below 650 °C. Most of the processes that grew the metal burn the ligands of Ru, Rh or Ir, and none confirms the model's growth from a chloride, or of a silicide or an aluminide.", "Against the tabulated enthalpies of 26 whole reactions of 12 precursors (halides, carbonyls and RuO₄), for each molecule of precursor, the mean absolute error was 1.57 eV (47% of the mean size) in rev-vdW-DF2, 1.59 (47%) in r²SCAN+rVV10, 1.94 (57%) in optB88-vdW and 1.76 (52%) in RPBE. Every one was too far uphill in every method, so the methods' spread doesn't show this error. VASP repeated three of them in all but RPBE, and was a further 0.05 to 0.36 eV uphill (2% to 13% of the error). In rev-vdW-DF2, 93 differences between them of over 0.3 eV (5.1 on average) were 15% off, and 95% had the right sign. So rev-vdW-DF2 missed our pass mark (0.5 eV and 15%). For 3 that burn two precursors' ligands, the mean absolute error was 5.53 eV (8.9% of the mean size) in rev-vdW-DF2, 4.46 (7.1%) in r²SCAN+rVV10, 5.67 (9.1%) in optB88-vdW and 4.88 (7.8%) in RPBE. So rev-vdW-DF2 missed our pass mark (the same).", "Against 15 barriers of small molecules on Ru, Rh, Ir and NiAl, derived from measurements (three are those of functionals that match molecular beams, one of them RPBE), the mean absolute error was 0.41 eV (46% of the mean size) in rev-vdW-DF2, 0.50 (55%) in r²SCAN+rVV10, 0.35 (39%) in optB88-vdW and 0.16 (18%) in RPBE. On average rev-vdW-DF2 put the 7 from the gas 0.56 eV (77%) too low, the 5 splittings on the surface 0.29 eV (31%) too low and the 3 recombinations 0.28 eV (22%) too high. In rev-vdW-DF2, 29 differences between them of over 0.2 eV (0.87 on average) were 58% off, and 86% had the right sign. So rev-vdW-DF2 missed our pass mark (0.2 eV and 25%, with differences under 50% off and 85% right in sign). RPBE met it. Trends between faces are barely tested. No measured case had a halogen, a precursor or a large ligand, or was on Mo or a silicide.", "Against 9 binding energies of H, O and small molecules on Ru, Rh and Ir, derived from measurements, the mean absolute error was 0.33 eV (29% of the mean size) in rev-vdW-DF2, 0.49 (43%) in r²SCAN+rVV10, 0.33 (29%) in optB88-vdW and 0.29 (25%) in RPBE. In rev-vdW-DF2, all of them were too strong. RPBE's error is mostly that of NH₃ and two alkanes, which it binds too weakly or not at all. In rev-vdW-DF2, 7 differences between them of over 0.2 eV (0.61 on average) were 25% off, and 100% had the right sign. So rev-vdW-DF2 missed our pass mark (0.2 eV and 25%, with differences under 50% off and 85% right in sign). Trends between faces are barely tested. No measured case had a halogen, a precursor or a large ligand, or was on Mo or a compound."], "this_network": {"fragments": 51, "steps": {"with a saddle": 63, "with no saddle on their lowest proposed path": 2, "with an estimated top": 1, "left out for want of a value": 1}, "layers": 10, "left_out": ["Ru(EtCp)2* → Ru(EtCp)* + (EtCp)*"]}, "how_steps_are_given": "Each functional's list is the reaction energy and the barrier (electronic, in eV), and log10 of the rate constant per second at 200, 300 and 400 °C. All are for the bare face, and count from reactants that lie apart, so crowding changes them. A rate is the constant times each reactant's coverage, and a landing's is for one site at its dose's pressure. The bonds and the prefactor are rev-vdW-DF2's, and the prefactor goes with the electronic barrier at 300 °C. The lists of fastest steps rank only scissions, chosen transfers and desorption, and not additions or most other reverse steps, which may be faster.", "cycle": {"simulation": "rev-vdW-DF2's at 400 °C", "outcome": "the cycles deposit an excess of the co-reactant's metal; the co-reactant by itself, from the clean face, goes on depositing its own metal", "route": "A closed route for one unit of film, which doesn't run at any useful rate. It's pieced together from the commonest steps in any of that simulation's cycles, with a preference for taking up a co-reactant and for ordinary by-products.", "net": {"reaction": "Ru(EtCp)2(g) + Al(C2H5)3(g) → RuAl(s) + 11/6 EtCpH(g) + 7/2 C2H4(g) + 1/6 CH4(g)", "electronic energy, and free energy at 200, 300 and 400 °C with each gas at 1 bar, in eV": {"rev-vdW-DF2": [1.48, -1.28, -1.81, -2.32], "r²SCAN+rVV10": [1.74, -1.03, -1.55, -2.07], "optB88-vdW": [1.48, -1.29, -1.81, -2.33], "RPBE": [0.84, -1.93, -2.45, -2.97]}, "agreement": "The functionals agree on the sign at 300 °C, where they differ by up to 0.90 eV, or 47% of its mean size.", "by_other_methods": {"about": "Enthalpy at 298 K, partly from measurement. The gases and the solid's free atoms are in each method, in Gaussians, with rev-vdW-DF2's vibrations. The atoms condense by their elements' measured enthalpies of sublimation (CRC Handbook, 2000), and a compound forms from its elements in rev-vdW-DF2. It has no spin–orbit coupling, whose lowering of a heavy atom would put deposition further downhill. No rate or simulation uses it. Against the tabulated enthalpies of 12 reductions of gaseous halides and oxides by H₂, the mean absolute error was 0.46 eV (20% of the mean size) in ωB97M-V, 0.55 (23%) in ωB97M(2) and 0.35 (15%) in CCSD(T). So ωB97M-V missed our pass mark (0.5 eV and 15%). On the 26 reactions by which the slabs' methods were checked, the mean absolute error was 0.72 eV (21% of the mean size) in ωB97M-V, 0.85 (25%) in ωB97M(2) and 0.32 (9.4%) in CCSD(T). On the 3 that burn ligands, the mean absolute error was 1.68 eV (2.7% of the mean size) in ωB97M-V, 1.68 (2.7%) in ωB97M(2) and 0.32 (2.1%) in CCSD(T) (on the 1 that gave a value). No scored case had Rh or Ir.", "enthalpy_at_25_°C_eV": {"CCSD(T)": 1.63, "ωB97M-V": 1.48, "ωB97M(2)": 2.24}}}, "doses": [{"dose": "Ru(EtCp)2", "sum": "Al(s) + Ru(EtCp)2(g) → RuAl(s) + 2 cyclo[CCCHCHCH]* + 2 C2H4(g) + 4 H*", "steps": [{"step": "Ru(EtCp)2(g) → Ru(EtCp)2*", "rev-vdW-DF2": [-0.75, 0.0, 3.7, 3.6, 3.6], "r²SCAN+rVV10": [-0.79, 0.0, 3.7, 3.6, 3.6], "optB88-vdW": [-0.88, 0.0, 3.7, 3.6, 3.6], "RPBE": [0.29, 0.29, -4.5, -3.7, -3.2]}, {"step": "Ru(EtCp)2* → Ru(cyclo[C(CHCH3)CHCHCHCH])(EtCp)* + H*", "rev-vdW-DF2": [-0.96, 1.18, 1.5, 3.5, 4.8], "r²SCAN+rVV10": [-0.6, 1.23, 1.1, 3.1, 4.5], "optB88-vdW": [-1.05, 1.27, 0.6, 2.7, 4.2], "RPBE": [-0.08, 1.53, -2.2, 0.4, 2.2], "bonds_at_the_saddle": "C–H 1.54 Å", "log10_prefactor": 13.9}, {"step": "Ru(cyclo[C(CHCH3)CHCHCHCH])(EtCp)* → Ru(EtCp)* + cyclo[C(CHCH3)CHCHCHCH]*", "rev-vdW-DF2": [-1.21, 0.12, 11.4, 11.6, 11.7], "r²SCAN+rVV10": [-1.1, 0.21, 10.4, 10.8, 11.1], "optB88-vdW": [-1.26, 0.08, 11.8, 11.9, 12.0], "RPBE": [-1.49, 0.02, 12.4, 12.4, 12.5], "bonds_at_the_saddle": "Ru–C 3.07 Å", "log10_prefactor": 12.6}, {"step": "Ru(EtCp)* → Ru(cyclo[C(CHCH3)CHCHCHCH])* + H*", "rev-vdW-DF2": [0.64, 1.23, 1.4, 3.4, 4.8], "r²SCAN+rVV10": [0.91, 1.41, -0.5, 1.8, 3.5], "optB88-vdW": [0.56, 1.18, 1.9, 3.8, 5.2], "RPBE": [0.78, 1.3, 0.6, 2.8, 4.3], "bonds_at_the_saddle": "C–H 1.89 Å", "log10_prefactor": 14.2}, {"step": "Ru(cyclo[C(CHCH3)CHCHCHCH])* → Ru* + cyclo[C(CHCH3)CHCHCHCH]*", "note": "Its top is the highest of several saddles.", "rev-vdW-DF2": [0.58, 1.15, 1.3, 3.4, 4.8], "r²SCAN+rVV10": [0.78, 1.31, -0.4, 2.0, 3.7], "optB88-vdW": [0.46, 1.05, 2.4, 4.3, 5.6], "RPBE": [0.53, 1.2, 0.8, 2.9, 4.5], "bonds_at_the_saddle": "Ru–C 2.34 Å", "log10_prefactor": 13.5}, {"step": "cyclo[C(CHCH3)CHCHCHCH]* → cyclo[C(CHCH2)CHCHCHCH]* + H*", "times": "2", "rev-vdW-DF2": [0.49, 1.31, 0.6, 2.8, 4.4], "r²SCAN+rVV10": [0.76, 1.45, -0.8, 1.6, 3.4], "optB88-vdW": [0.41, 1.27, 1.0, 3.2, 4.7], "RPBE": [0.48, 1.29, 0.9, 3.0, 4.6], "bonds_at_the_saddle": "C–H 1.92 Å", "log10_prefactor": 14.4}, {"step": "cyclo[C(CHCH2)CHCHCHCH]* → cyclo[C(CHCH)CHCHCHCH]* + H*", "times": "2", "rev-vdW-DF2": [0.7, 1.33, 0.7, 2.9, 4.5], "r²SCAN+rVV10": [0.77, 1.25, 1.6, 3.7, 5.1], "optB88-vdW": [0.63, 1.42, -0.3, 2.1, 3.8], "RPBE": [0.6, 1.48, -0.9, 1.6, 3.4], "bonds_at_the_saddle": "C–H 1.59 Å", "log10_prefactor": 14.6}, {"step": "cyclo[C(CHCH)CHCHCHCH]* → cyclo[C(CHC)CHCHCHCH]* + H*", "times": "2", "rev-vdW-DF2": [0.78, 1.01, 3.5, 5.1, 6.3], "r²SCAN+rVV10": [0.87, 1.06, 3.0, 4.7, 5.9], "optB88-vdW": [0.79, 1.07, 2.8, 4.6, 5.8], "RPBE": [0.91, 1.23, 1.1, 3.1, 4.5], "bonds_at_the_saddle": "C–H 1.82 Å", "log10_prefactor": 14.0}, {"step": "cyclo[C(CHC)CHCHCHCH]* → cyclo[C(CHC)CCHCHCH]* + H*", "times": "2", "rev-vdW-DF2": [0.42, 1.48, -2.3, 0.2, 2.0], "r²SCAN+rVV10": [0.62, 1.52, -2.7, -0.1, 1.8], "optB88-vdW": [0.33, 1.5, -2.5, 0.1, 1.9], "RPBE": [0.41, 1.41, -1.6, 0.9, 2.6], "bonds_at_the_saddle": "C–H 1.25 Å", "log10_prefactor": 13.3}, {"step": "cyclo[C(CHC)CCHCHCH]* → cyclo[CCCHCHCH]* + CHC*", "times": "2", "rev-vdW-DF2": [0.14, 1.32, -0.2, 2.2, 3.9], "r²SCAN+rVV10": [0.14, 1.21, 1.0, 3.2, 4.7], "optB88-vdW": [0.12, 1.36, -0.7, 1.8, 3.5], "RPBE": [0.11, 1.47, -1.8, 0.8, 2.7], "bonds_at_the_saddle": "C–C 2.10 Å", "log10_prefactor": 13.8}, {"step": "CHC* + H* → CH2C*", "times": "2", "rev-vdW-DF2": [-0.17, 0.63, 5.9, 7.1, 7.9], "r²SCAN+rVV10": [-0.38, 0.65, 5.8, 7.0, 7.8], "optB88-vdW": [-0.09, 0.66, 5.7, 6.9, 7.8], "RPBE": [-0.11, 0.71, 5.2, 6.5, 7.4], "bonds_at_the_saddle": "C–H 1.82 Å", "log10_prefactor": 12.7}, {"step": "CH2C* + H* → CH2CH*", "times": "2", "rev-vdW-DF2": [-0.71, 0.26, 10.0, 10.5, 10.8], "r²SCAN+rVV10": [-0.78, 0.23, 10.4, 10.8, 11.1], "optB88-vdW": [-0.76, 0.31, 9.6, 10.1, 10.5], "RPBE": [-0.94, 0.33, 9.4, 10.0, 10.4], "bonds_at_the_saddle": "C–H 1.81 Å", "log10_prefactor": 12.8}, {"step": "CH2CH* + H* → C2H4*", "times": "2", "rev-vdW-DF2": [-0.57, 0.58, 5.7, 6.6, 7.4], "r²SCAN+rVV10": [-0.63, 0.4, 7.6, 8.2, 8.7], "optB88-vdW": [-0.5, 0.75, 3.9, 5.2, 6.1], "RPBE": [-0.48, 0.84, 2.9, 4.4, 5.4], "bonds_at_the_saddle": "C–H 1.49 Å", "log10_prefactor": 11.8}, {"step": "C2H4* → C2H4(g)", "times": "2", "rev-vdW-DF2": [0.94, 0.94, 6.8, 8.5, 9.7], "r²SCAN+rVV10": [0.81, 0.81, 8.2, 9.6, 10.6], "optB88-vdW": [1.02, 1.02, 6.0, 7.8, 9.1], "RPBE": [0.5, 0.5, 11.5, 12.4, 12.9], "log10_prefactor": 16.8}, {"step": "Al(s) → Al*", "reaction_energy_eV": {"rev-vdW-DF2": 0.77, "r²SCAN+rVV10": 1.05, "optB88-vdW": 0.68, "RPBE": 0.73}}, {"step": "Ru* → Ru(s)", "reaction_energy_eV": {"rev-vdW-DF2": -1.54, "r²SCAN+rVV10": -1.83, "optB88-vdW": -1.37, "RPBE": -1.11}}, {"step": "Ru(s) + Al* → RuAl(s)", "reaction_energy_eV": {"rev-vdW-DF2": -2.03, "r²SCAN+rVV10": -2.45, "optB88-vdW": -1.98, "RPBE": -2.0}}]}, {"dose": "Al(C2H5)3", "sum": "Al(C2H5)3(g) + 2 cyclo[CCCHCHCH]* + 4 H* → Al(s) + 11/6 EtCpH(g) + 3/2 C2H4(g) + 1/6 CH4(g)", "steps": [{"step": "Al(C2H5)3(g) → Al(C2H5)3*", "rev-vdW-DF2": [-1.69, 0.0, 4.9, 4.8, 4.8], "r²SCAN+rVV10": [-1.89, 0.0, 4.9, 4.8, 4.8], "optB88-vdW": [-1.69, 0.0, 4.9, 4.8, 4.8], "RPBE": [-0.3, 0.0, 1.1, 0.7, 0.5]}, {"step": "Al(C2H5)3* → Al(C2H5)2* + C2H5*", "rev-vdW-DF2": [0.29, 0.79, 5.4, 6.8, 7.8], "r²SCAN+rVV10": [0.48, 0.95, 3.7, 5.4, 6.6], "optB88-vdW": [0.25, 0.74, 5.9, 7.2, 8.2], "RPBE": [0.01, 0.7, 6.3, 7.6, 8.5], "bonds_at_the_saddle": "Al–C 3.75 Å", "log10_prefactor": 13.7}, {"step": "Al(C2H5)2* → Al(C2H5)* + C2H5*", "rev-vdW-DF2": [0.24, 0.5, 7.5, 8.4, 9.0], "r²SCAN+rVV10": [0.53, 0.82, 4.1, 5.6, 6.6], "optB88-vdW": [0.23, 0.45, 8.0, 8.8, 9.4], "RPBE": [0.19, 0.63, 6.2, 7.3, 8.1], "bonds_at_the_saddle": "Al–C 3.59 Å", "log10_prefactor": 12.8}, {"step": "cyclo[CCCHCHCH]* → cyclo[CCCCHCH]* + H*", "times": "1/6", "rev-vdW-DF2": [1.35, 2.23, -8.5, -4.7, -1.9], "r²SCAN+rVV10": [1.64, 2.29, -9.2, -5.2, -2.4], "optB88-vdW": [1.27, 2.37, -10.1, -5.9, -3.0], "RPBE": [1.34, 2.21, -8.4, -4.6, -1.8], "bonds_at_the_saddle": "C–H 1.59 Å", "log10_prefactor": 14.9}, {"step": "cyclo[CCCCHCH]* → CCHCHCC*", "times": "1/6", "rev-vdW-DF2": [0.52, 1.53, -2.3, 0.4, 2.4], "r²SCAN+rVV10": [0.55, 1.47, -1.6, 1.0, 2.9], "optB88-vdW": [0.52, 1.62, -3.3, -0.4, 1.7], "RPBE": [0.66, 1.66, -3.7, -0.7, 1.4], "bonds_at_the_saddle": "C–C 2.24 Å", "log10_prefactor": 13.9}, {"step": "CCHCHCC* → CHCHC* + C2*", "times": "1/6", "rev-vdW-DF2": [0.59, 1.06, 2.8, 4.7, 6.1], "r²SCAN+rVV10": [0.52, 1.0, 3.4, 5.2, 6.5], "optB88-vdW": [0.49, 0.99, 3.6, 5.4, 6.6], "RPBE": [0.46, 1.04, 3.0, 4.9, 6.2], "bonds_at_the_saddle": "C–C 2.45 Å", "log10_prefactor": 14.0}, {"step": "Al(C2H5)* → Al* + C2H5*", "rev-vdW-DF2": [-0.23, 0.14, 10.9, 11.1, 11.3], "r²SCAN+rVV10": [-0.06, 0.36, 8.5, 9.2, 9.6], "optB88-vdW": [-0.3, 0.06, 11.7, 11.8, 11.9], "RPBE": [-0.33, 0.2, 10.3, 10.6, 10.9], "bonds_at_the_saddle": "Al–C 3.08 Å", "log10_prefactor": 12.3}, {"step": "CHCHC* → CHC* + CH*", "times": "1/6", "rev-vdW-DF2": [1.02, 1.71, -3.6, -0.6, 1.6], "r²SCAN+rVV10": [1.02, 1.67, -3.2, -0.2, 1.9], "optB88-vdW": [1.08, 1.86, -5.2, -1.9, 0.4], "RPBE": [1.0, 1.83, -4.8, -1.6, 0.7], "bonds_at_the_saddle": "C–C 2.24 Å", "log10_prefactor": 14.5}, {"step": "C2H5* → C2H4* + H*", "times": "3/2", "rev-vdW-DF2": [0.47, 1.22, 1.1, 3.2, 4.7], "r²SCAN+rVV10": [0.74, 1.33, 0.0, 2.3, 3.9], "optB88-vdW": [0.39, 1.21, 1.3, 3.4, 4.9], "RPBE": [0.5, 1.26, 0.7, 2.9, 4.4], "bonds_at_the_saddle": "C–H 2.02 Å", "log10_prefactor": 14.0}, {"step": "C2H5* → CH3CH* + H*", "times": "3/2", "rev-vdW-DF2": [0.83, 1.86, -5.5, -2.3, 0.0], "r²SCAN+rVV10": [1.1, 1.93, -6.2, -2.9, -0.5], "optB88-vdW": [0.76, 1.96, -6.5, -3.2, -0.8], "RPBE": [0.85, 2.0, -6.9, -3.4, -1.0], "bonds_at_the_saddle": "C–H 1.53 Å", "log10_prefactor": 14.1}, {"step": "C2H4* → C2H4(g)", "times": "3/2", "values": "as above"}, {"step": "CH3CH* → CH2CH* + H*", "times": "3/2", "rev-vdW-DF2": [0.21, 0.88, 4.8, 6.2, 7.2], "r²SCAN+rVV10": [0.28, 0.93, 4.2, 5.7, 6.8], "optB88-vdW": [0.13, 0.87, 4.8, 6.2, 7.2], "RPBE": [0.13, 0.96, 3.8, 5.4, 6.5], "bonds_at_the_saddle": "C–H 1.77 Å", "log10_prefactor": 13.9}, {"step": "CH2CH* → C2H2* + H*", "times": "3/2", "rev-vdW-DF2": [0.38, 1.08, 1.7, 3.5, 4.7], "r²SCAN+rVV10": [0.63, 1.27, -0.2, 1.8, 3.3], "optB88-vdW": [0.29, 1.07, 1.9, 3.6, 4.8], "RPBE": [0.41, 1.26, -0.2, 1.9, 3.3], "bonds_at_the_saddle": "C–H 1.85 Å", "log10_prefactor": 13.0}, {"step": "C2H2* → CHC* + H*", "times": "3/2", "rev-vdW-DF2": [0.5, 1.02, 3.8, 5.4, 6.6], "r²SCAN+rVV10": [0.53, 0.88, 5.2, 6.7, 7.7], "optB88-vdW": [0.55, 1.16, 2.2, 4.2, 5.5], "RPBE": [0.64, 1.27, 1.1, 3.3, 4.8], "bonds_at_the_saddle": "C–H 1.79 Å", "log10_prefactor": 14.4}, {"step": "C2* + H* → CHC*", "times": "1/6", "rev-vdW-DF2": [-0.29, 0.4, 8.3, 9.1, 9.6], "r²SCAN+rVV10": [-0.27, 0.42, 8.1, 8.9, 9.4], "optB88-vdW": [-0.2, 0.44, 7.9, 8.7, 9.3], "RPBE": [-0.33, 0.47, 7.5, 8.4, 9.0], "bonds_at_the_saddle": "C–H 1.88 Å", "log10_prefactor": 12.5}, {"step": "cyclo[CCCHCHCH]* + CHC* → cyclo[C(CHC)CCHCHCH]*", "times": "11/6", "rev-vdW-DF2": [-0.14, 1.17, 0.4, 2.6, 4.1], "r²SCAN+rVV10": [-0.14, 1.07, 1.5, 3.5, 4.9], "optB88-vdW": [-0.12, 1.24, -0.3, 2.0, 3.6], "RPBE": [-0.11, 1.37, -1.7, 0.9, 2.7], "bonds_at_the_saddle": "C–C 2.10 Å", "log10_prefactor": 12.9}, {"step": "cyclo[C(CHC)CCHCHCH]* + H* → cyclo[C(CHC)CHCHCHCH]*", "times": "11/6", "rev-vdW-DF2": [-0.42, 1.06, 1.2, 3.2, 4.6], "r²SCAN+rVV10": [-0.62, 0.9, 2.8, 4.5, 5.7], "optB88-vdW": [-0.33, 1.17, -0.1, 2.1, 3.7], "RPBE": [-0.41, 1.0, 1.8, 3.7, 5.0], "bonds_at_the_saddle": "C–H 1.25 Å", "log10_prefactor": 12.5}, {"step": "cyclo[C(CHC)CHCHCHCH]* + H* → cyclo[C(CHCH)CHCHCHCH]*", "times": "11/6", "rev-vdW-DF2": [-0.78, 0.22, 10.6, 10.9, 11.2], "r²SCAN+rVV10": [-0.87, 0.19, 10.9, 11.2, 11.4], "optB88-vdW": [-0.79, 0.28, 10.0, 10.4, 10.8], "RPBE": [-0.91, 0.33, 9.4, 10.0, 10.4], "bonds_at_the_saddle": "C–H 1.82 Å", "log10_prefactor": 12.9}, {"step": "cyclo[C(CHCH)CHCHCHCH]* + H* → cyclo[C(CHCH2)CHCHCHCH]*", "times": "11/6", "rev-vdW-DF2": [-0.7, 0.63, 6.4, 7.5, 8.3], "r²SCAN+rVV10": [-0.77, 0.48, 8.1, 8.9, 9.4], "optB88-vdW": [-0.63, 0.79, 4.8, 6.1, 7.1], "RPBE": [-0.6, 0.87, 3.9, 5.4, 6.5], "bonds_at_the_saddle": "C–H 1.59 Å", "log10_prefactor": 13.1}, {"step": "cyclo[C(CHCH2)CHCHCHCH]* + H* → cyclo[C(CHCH3)CHCHCHCH]*", "times": "11/6", "rev-vdW-DF2": [-0.49, 0.82, 4.8, 6.4, 7.5], "r²SCAN+rVV10": [-0.76, 0.69, 6.2, 7.5, 8.5], "optB88-vdW": [-0.41, 0.87, 4.3, 6.0, 7.2], "RPBE": [-0.48, 0.81, 4.9, 6.5, 7.6], "bonds_at_the_saddle": "C–H 1.92 Å", "log10_prefactor": 13.6}, {"step": "cyclo[C(CHCH3)CHCHCHCH]* + H* → (EtCp)*", "times": "11/6", "rev-vdW-DF2": [0.32, 1.32, -0.5, 1.9, 3.6], "r²SCAN+rVV10": [0.14, 1.17, 1.1, 3.2, 4.7], "optB88-vdW": [0.37, 1.45, -1.9, 0.8, 2.6], "RPBE": [0.14, 1.42, -1.5, 1.0, 2.9], "bonds_at_the_saddle": "C–H 1.58 Å", "log10_prefactor": 13.5}, {"step": "(EtCp)* + H* → EtCpH*", "times": "11/6", "rev-vdW-DF2": [0.05, 0.67, 5.1, 6.3, 7.2], "r²SCAN+rVV10": [0.01, 0.69, 5.0, 6.2, 7.1], "optB88-vdW": [0.1, 0.69, 5.0, 6.2, 7.1], "RPBE": [0.2, 0.73, 4.5, 5.8, 6.7], "bonds_at_the_saddle": "C–H 1.69 Å", "log10_prefactor": 12.3}, {"step": "EtCpH* → EtCpH(g)", "times": "11/6", "rev-vdW-DF2": [1.49, 1.49, 3.0, 5.7, 7.6], "r²SCAN+rVV10": [1.37, 1.37, 4.2, 6.7, 8.5], "optB88-vdW": [1.57, 1.57, 2.1, 4.9, 6.9], "RPBE": [0.3, 0.3, 13.0, 13.1, 13.1], "log10_prefactor": 18.8}, {"step": "CH* + H* → CH2*", "times": "1/6", "rev-vdW-DF2": [-0.54, 0.91, 3.1, 4.8, 6.0], "r²SCAN+rVV10": [-0.58, 0.87, 3.5, 5.2, 6.3], "optB88-vdW": [-0.58, 0.97, 2.5, 4.3, 5.6], "RPBE": [-0.6, 1.02, 1.9, 3.8, 5.1], "bonds_at_the_saddle": "C–H 1.90 Å", "log10_prefactor": 12.8}, {"step": "CH2* + H* → CH3*", "times": "1/6", "rev-vdW-DF2": [-0.78, 1.16, 1.0, 3.2, 4.6], "r²SCAN+rVV10": [-1.02, 0.98, 3.0, 4.8, 6.0], "optB88-vdW": [-0.7, 1.34, -0.8, 1.6, 3.3], "RPBE": [-0.83, 1.26, 0.1, 2.3, 4.0], "bonds_at_the_saddle": "C–H 1.45 Å", "log10_prefactor": 13.4}, {"step": "CH3* + H* → CH4*", "times": "1/6", "rev-vdW-DF2": [-0.03, 1.46, -2.7, -0.1, 1.9], "r²SCAN+rVV10": [-0.25, 1.28, -0.8, 1.5, 3.2], "optB88-vdW": [0.07, 1.63, -4.5, -1.5, 0.6], "RPBE": [-0.14, 1.6, -4.2, -1.3, 0.8], "bonds_at_the_saddle": "C–H 1.52 Å", "log10_prefactor": 12.8}, {"step": "CH4* → CH4(g)", "times": "1/6", "rev-vdW-DF2": [0.12, 0.12, 11.4, 11.5, 11.4], "r²SCAN+rVV10": [0.13, 0.13, 11.3, 11.4, 11.4], "optB88-vdW": [0.15, 0.15, 11.1, 11.2, 11.2], "RPBE": [-0.04, 0.0, 13.0, 12.8, 12.6], "log10_prefactor": 12.5}, {"step": "Al* → Al(s)", "reaction_energy_eV": {"rev-vdW-DF2": -0.77, "r²SCAN+rVV10": -1.05, "optB88-vdW": -0.68, "RPBE": -0.73}}]}]}, "competing_reactions": {"fastest_steps_of_each_reactant_and_ligand": {"Ru(EtCp)2*": [{"step": "Ru(EtCp)2* → Ru(EtCp)2(g)", "rev-vdW-DF2": [0.75, 0.75, 10.1, 11.3, 12.2], "r²SCAN+rVV10": [0.79, 0.79, 9.7, 11.0, 11.8], "optB88-vdW": [0.88, 0.88, 8.7, 10.2, 11.2], "RPBE": [-0.29, 0.0, 13.0, 13.1, 13.1], "log10_prefactor": 17.9}, {"step": "Ru(EtCp)2* → Ru(cyclo[C(CHCH3)CHCHCHCH])(EtCp)* + H*", "values": "as above"}, {"step": "Ru(EtCp)2* + H* → Ru(EtCp)* + EtCpH*", "note": "Its top isn't a converged saddle, but is held where a learned potential's was.", "rev-vdW-DF2": [-1.8, -10.3, -6.3, -3.5], "r²SCAN+rVV10": [-1.56, 2.4, -11.6, -7.4, -4.5], "optB88-vdW": [-1.84, 2.31, -10.6, -6.6, -3.8], "RPBE": [-1.22, 2.72, -15.0, -10.2, -6.9], "log10_prefactor": 13.7}], "Al(C2H5)3*": [{"step": "Al(C2H5)3* → Al(C2H5)2* + C2H5*", "values": "as above"}, {"step": "Al(C2H5)3* → Al(C2H5)3(g)", "rev-vdW-DF2": [1.69, 1.69, 2.0, 5.0, 7.1], "r²SCAN+rVV10": [1.89, 1.89, -0.1, 3.2, 5.6], "optB88-vdW": [1.69, 1.69, 2.0, 5.0, 7.1], "RPBE": [0.3, 0.3, 13.0, 13.1, 13.1], "log10_prefactor": 19.9}], "(EtCp)*": [{"step": "(EtCp)* → cyclo[C(CHCH3)CHCHCHCH]* + H*", "rev-vdW-DF2": [-0.32, 1.01, 3.4, 4.9, 6.0], "r²SCAN+rVV10": [-0.14, 1.04, 3.0, 4.6, 5.8], "optB88-vdW": [-0.37, 1.08, 2.5, 4.2, 5.4], "RPBE": [-0.14, 1.28, 0.4, 2.5, 4.0], "bonds_at_the_saddle": "C–H 1.58 Å", "log10_prefactor": 13.8}], "C2H5*": [{"step": "C2H5* → C2H4* + H*", "values": "as above"}, {"step": "C2H5* → CH3CH* + H*", "values": "as above"}, {"step": "C2H5* → CH2* + CH3*", "rev-vdW-DF2": [0.43, 2.32, -10.3, -6.1, -3.2], "r²SCAN+rVV10": [0.6, 2.43, -11.5, -7.1, -4.0], "optB88-vdW": [0.34, 2.29, -10.0, -5.8, -2.9], "RPBE": [0.4, 2.38, -11.0, -6.7, -3.6], "bonds_at_the_saddle": "C–C 2.31 Å", "log10_prefactor": 14.3}]}, "the_precursor_alone": {"about": "One dose and purge of the precursor on the clean face at 400 °C, in rev-vdW-DF2's simulation.", "gases_given_off_less_taken_up_per_nm2": {"H2(g)": 0.024, "C2H2(g)": 0.007, "Ru(EtCp)2(g)": -0.0055}, "left_on_each_nm2": {}, "one_of_its_routes": "Ru(EtCp)2(g) → Ru(s) + 2 cyclo[CCCHCHCH]* + 2 C2H2(g) + 4 H2(g)", "steps": [{"step": "Ru(EtCp)2(g) → Ru(EtCp)2*", "values": "as above"}, {"step": "Ru(EtCp)2* → Ru(cyclo[C(CHCH3)CHCHCHCH])(EtCp)* + H*", "values": "as above"}, {"step": "Ru(cyclo[C(CHCH3)CHCHCHCH])(EtCp)* → Ru(EtCp)* + cyclo[C(CHCH3)CHCHCHCH]*", "values": "as above"}, {"step": "Ru(EtCp)* → Ru(cyclo[C(CHCH3)CHCHCHCH])* + H*", "values": "as above"}, {"step": "Ru(cyclo[C(CHCH3)CHCHCHCH])* → Ru* + cyclo[C(CHCH3)CHCHCHCH]*", "values": "as above"}, {"step": "cyclo[C(CHCH3)CHCHCHCH]* → cyclo[C(CHCH2)CHCHCHCH]* + H*", "times": "2", "values": "as above"}, {"step": "cyclo[C(CHCH2)CHCHCHCH]* → cyclo[C(CHCH)CHCHCHCH]* + H*", "times": "2", "values": "as above"}, {"step": "cyclo[C(CHCH)CHCHCHCH]* → cyclo[C(CHC)CHCHCHCH]* + H*", "times": "2", "values": "as above"}, {"step": "cyclo[C(CHC)CHCHCHCH]* → cyclo[C(CHC)CCHCHCH]* + H*", "times": "2", "values": "as above"}, {"step": "cyclo[C(CHC)CCHCHCH]* → cyclo[CCCHCHCH]* + CHC*", "times": "2", "values": "as above"}, {"step": "CHC* + H* → C2H2*", "times": "2", "rev-vdW-DF2": [-0.5, 0.52, 7.7, 8.7, 9.4], "r²SCAN+rVV10": [-0.53, 0.35, 9.5, 10.1, 10.6], "optB88-vdW": [-0.55, 0.61, 6.7, 7.8, 8.6], "RPBE": [-0.64, 0.63, 6.5, 7.7, 8.5], "bonds_at_the_saddle": "C–H 1.79 Å", "log10_prefactor": 13.2}, {"step": "C2H2* → C2H2(g)", "times": "2", "rev-vdW-DF2": [1.75, 1.75, -1.6, 1.5, 3.7], "r²SCAN+rVV10": [1.64, 1.64, -0.4, 2.5, 4.6], "optB88-vdW": [1.84, 1.84, -2.5, 0.8, 3.1], "RPBE": [1.39, 1.39, 2.2, 4.7, 6.4], "log10_prefactor": 17.0}, {"step": "2 H* → H2*", "times": "4", "rev-vdW-DF2": [0.34, 1.19, 0.7, 2.8, 4.3], "r²SCAN+rVV10": [0.15, 1.0, 2.8, 4.5, 5.8], "optB88-vdW": [0.44, 1.35, -1.0, 1.4, 3.2], "RPBE": [0.33, 1.31, -0.6, 1.8, 3.5], "bonds_at_the_saddle": "H–H 1.11 Å", "log10_prefactor": 13.3}, {"step": "H2* → H2(g)", "times": "4", "rev-vdW-DF2": [0.05, 0.05, 11.7, 11.7, 11.6], "r²SCAN+rVV10": [0.04, 0.04, 11.8, 11.7, 11.6], "optB88-vdW": [0.06, 0.06, 11.6, 11.6, 11.5], "RPBE": [-0.01, 0.0, 12.3, 12.1, 12.0], "log10_prefactor": 12.1}, {"step": "Ru* → Ru(s)", "values": "as above"}]}, "by_thermodynamics": {"about": "Each reactant's most favourable overall reaction by itself or with the film, whatever its rate, among the calculated solids and this network's gases, by rev-vdW-DF2's free energy at 300 °C.", "Ru(EtCp)2": {"reaction": "Ru(EtCp)2(g) → Ru(s) + 19/2 C(s) + 9/2 CH4(g)", "electronic energy, and free energy at 200, 300 and 400 °C with each gas at 1 bar, in eV": {"rev-vdW-DF2": [-4.77, -7.06, -7.48, -7.89], "r²SCAN+rVV10": [-4.83, -7.13, -7.55, -7.95], "optB88-vdW": [-4.96, -7.26, -7.68, -8.08], "RPBE": [-3.83, -6.12, -6.54, -6.95]}, "agreement": "The functionals agree on the sign at 300 °C, where they differ by up to 1.14 eV, or 16% of its mean size."}, "Al(C2H5)3": {"reaction": "2 RuAl(s) + Al(C2H5)3(g) → Ru2Al3(s) + 9/4 C(s) + 15/4 CH4(g)", "electronic energy, and free energy at 200, 300 and 400 °C with each gas at 1 bar, in eV": {"rev-vdW-DF2": [-3.03, -4.48, -4.75, -5.01], "r²SCAN+rVV10": [-3.25, -4.7, -4.97, -5.23], "optB88-vdW": [-2.88, -4.33, -4.6, -4.86], "RPBE": [-2.92, -4.37, -4.64, -4.9]}, "agreement": "The functionals agree on the sign at 300 °C, where they differ by up to 0.37 eV, or 8% of its mean size."}}, "decomposition_in_the_gas": {"method": "Single points in Gaussian bases in our DFT code, on PBE0-D3(BJ) structures, for the single steps that a search with the learned potential OrbMol-v2 found likeliest. Saddles have transition-state theory's rates, and bonds that break without one a ceiling, from rejoining at every collision. The rates are for 10 Pa of the vapour in 100 Pa of N2, and are forward ones alone, so less is lost where the products rejoin. Surfaces, chains and routes of several steps aren't counted, and can be far faster. Against 5 measured rates of silanes' and aluminium alkyls' eliminations at high pressure, the rates were off by a mean factor of 18.1 in ωB97M-V, 19.8 in PBE0-D3(BJ) and 86.0 in r²SCAN-D4. As free-energy barriers, in ωB97M-V, 8 differences between them of over 0.2 eV (0.68 on average) were 29% off, and 100% had the right sign. So ωB97M-V missed our pass mark (tenfold, with differences under 50% off and 85% right in sign). No transition metal's rate was checked, nor the slowing at low pressure. These rates aren't in the simulation.", "Ru(EtCp)2": {"fastest_at_400_°C": "Ru(EtCp)2 → Ru(cyclo[C(CH2)CHCHCHCH])(EtCp) + CH3", "log10 of a ceiling on the calculated channels' forward rate per second at 200, 300 and 400 °C": {"ωB97M-V": [-18.3, -11.7, -7.0], "PBE0-D3(BJ)": [-16.8, -10.4, -5.9], "r²SCAN-D4": [-13.3, -7.5, -3.5], "ωB97M(2)": [-18.6, -11.9, -7.2], "CCSD(T)": [-17.8, -11.2, -6.6]}}, "Al(C2H5)3": {"fastest_at_400_°C": "Al(C2H5)3 → AlH(C2H5)2 + C2H4", "log10 of the calculated channels' forward rate per second at 200, 300 and 400 °C": {"ωB97M-V": [-1.5, 1.0, 2.8], "PBE0-D3(BJ)": [-0.8, 1.6, 3.3], "r²SCAN-D4": [0.5, 2.6, 4.2], "ωB97M(2)": [-2.0, 0.6, 2.4], "CCSD(T)": [-1.8, 0.8, 2.6]}}}}, "simulated_growth": {"about": "Simulated every 25 °C. Growth is the metal's atoms a nm² in the last cycle, and counts from 0.15. It's unlimited, as in chemical vapour deposition, if it's over 30 or if a dose of the precursor by itself still deposits over a quarter as much after 200 to 1,900 s of it, on the shared steps, which lack any traps or routes that this cycle's add. That deposit may then still be changing, by tenfold or more. What one reactant deposits otherwise is named at about that share, and etching is a net loss of the metal. Such rates assume an endless supply of gas. Self-limited growth needn't be saturated, since the cycle may clear the residues that stop a reactant by itself. A window is where growth is self-limited, the metal's share of the deposit is within 9 at.% of the film's, the precursor doesn't go on depositing with its residues, and no foreign solid is named. One is named only if it's favoured at the end of every dose (in unlimited growth, of the precursor's), among the elements and the incomplete set of compounds, nearly all binary, that were calculated. The face also has to hold over one atom a nm² of each of its foreign elements, even if only in whole ligands, so a solid may be favoured within a window too. Of several, the one that gains most for each of its atoms is named, though another may be more stable. All four functionals put every checked deposition from a halide, a carbonyl or RuO4 too far uphill, by about half of its enthalpy's mean size, so a lack of growth, or etching, may be false even where they agree.", "doubt": "Its outcome depends on steps whose tops weren't found. The precursor's carbon has no sink in the model's main runs, so any that stays shuts the face, and limits the growth by assumption. A lack of deposition by the precursor alone, or a window's upper end, is therefore no sign that it's stable. In the other limit, if its carbon can also become graphite with no barrier, which may be too easy, the precursor alone still stops up to 650 °C in rev-vdW-DF2. Other residues, or fragments that don't reach bare C, can still shut the face, so that is no sign of stability either.", "rev-vdW-DF2": {"outcomes": {"50 to 100 °C": "no growth of RuAl", "125 to 650 °C": "the cycles deposit an excess of the co-reactant's metal; the co-reactant by itself, from the clean face, goes on depositing its own metal"}, "°C": [100, 150, 200, 250, 300, 350, 400], "Ru in a cycle": [0, 0, 0, 0, 0, 0, 0], "Al in a cycle": [0.095, 7.4, 140, 2000, 17000, 100000, 450000], "Ru from the precursor alone, with no sink for its carbon": [0, 0, 0, 0, 0, 0, 0], "Ru from the precursor alone, if its residues can form solids, and its carbon graphite, with no barrier": [0, 0, 0, 0, 0, 0, 0], "atoms from Al(C2H5)3 alone, in one dose after a long exposure of the clean face": [0.11, 6.7, 140, 2000, 17000, 110000, 520000], "still_changing_in_the_last_cycle": "100 °C", "C left in broken ligands by its first dose": [0, 0, 0.0052, 0.012, 0.024, 0.041, 0.061], "at_100_°C_where_the_cycles_give_no_growth": {"left_on_each_nm2": {"H*": 20, "C2H5*": 4.4, "Al*": 4.1, "Al(C2H5)3*": 0.99}}}, "r²SCAN+rVV10": {"outcomes": {"50 to 125 °C": "no growth of RuAl", "150 °C": "no growth of RuAl; the co-reactant by itself, from the clean face, goes on depositing its own metal", "175 to 350 °C": "the cycles deposit an excess of the co-reactant's metal; the co-reactant by itself, from the clean face, goes on depositing its own metal", "375 to 525 °C": "the cycles deposit an excess of the co-reactant's metal, with solid Al4C3 favoured; the co-reactant by itself, from the clean face, goes on depositing its own metal", "550 to 650 °C": "the cycles deposit an excess of the co-reactant's metal; the co-reactant by itself, from the clean face, goes on depositing its own metal"}, "°C": [100, 150, 200, 250, 300, 350, 400], "Ru in a cycle": [0, 0, 0, 0, 0, 0, 0], "Al in a cycle": [0.0086, 0.6, 12, 180, 2000, 14000, 71000], "Ru from the precursor alone, with no sink for its carbon": [0, 0, 0, 0, 0, 0, 0], "Ru from the precursor alone, if its residues can form solids, and its carbon graphite, with no barrier": [0, 0, 0, 0, 0, 0, 0], "atoms from Al(C2H5)3 alone, in one dose after a long exposure of the clean face": [0, 0.42, 12, 190, 2000, 15000, 86000], "C left in broken ligands by its first dose": [0, 0, 0, 0.0074, 0.023, 0.042, 0.064], "at_150_°C_where_the_cycles_give_no_growth": {"left_on_each_nm2": {"H*": 14, "Al*": 4.5, "C2H5*": 3.9, "Al(C2H5)3*": 0.89}}}, "optB88-vdW": {"outcomes": {"50 to 100 °C": "no growth of RuAl", "125 °C": "no growth of RuAl; the co-reactant by itself, from the clean face, goes on depositing its own metal", "150 to 350 °C": "the cycles deposit an excess of the co-reactant's metal; the co-reactant by itself, from the clean face, goes on depositing its own metal", "375 to 525 °C": "the cycles deposit an excess of the co-reactant's metal, with solid Al4C3 favoured; the co-reactant by itself, from the clean face, goes on depositing its own metal", "550 to 650 °C": "the cycles deposit an excess of the co-reactant's metal; the co-reactant by itself, from the clean face, goes on depositing its own metal"}, "°C": [100, 150, 200, 250, 300, 350, 400], "Ru in a cycle": [0, 0, 0, 0, 0, 0.0063, 0], "Al in a cycle": [0.019, 3.5, 69, 1000, 9800, 66000, 300000], "Ru from the precursor alone, with no sink for its carbon": [0, 0, 0, 0, 0, 0, 0], "Ru from the precursor alone, if its residues can form solids, and its carbon graphite, with no barrier": [0, 0, 0, 0, 0, 0, 0], "atoms from Al(C2H5)3 alone, in one dose after a long exposure of the clean face": [0.043, 2.9, 68, 1000, 9800, 66000, 350000], "still_changing_in_the_last_cycle": "100 °C", "C left in broken ligands by its first dose": [0, 0.0071, 0.016, 0.034, 0.063, 0.1, 0.13], "at_125_°C_where_the_cycles_give_no_growth": {"left_on_each_nm2": {"H*": 21, "Al*": 8.1, "C2H5*": 4.3, "Al(C2H5)3*": 0.27}}}, "RPBE": {"outcomes": {"50 to 650 °C": "no growth of RuAl"}, "°C": [100, 150, 200, 250, 300, 350, 400], "Ru in a cycle": [0, 0, 0, 0, 0, 0, 0], "Al in a cycle": [0, 0, 0, 0, 0, 0, 0.0092], "Ru from the precursor alone, with no sink for its carbon": [0, 0, 0, 0, 0, 0, 0], "Ru from the precursor alone, if its residues can form solids, and its carbon graphite, with no barrier": [0, 0, 0, 0, 0, 0, 0], "still_changing_in_the_last_cycle": "625 to 650 °C", "C left in broken ligands by its first dose": [0, 0, 0, 0, 0, 0, 0], "at_400_°C_where_the_cycles_give_no_growth": {"left_on_each_nm2": {}, "most_limiting_step": "None was confirmed. Making Al(C2H5)3* → Al(C2H5)2* + C2H5* ten times faster both ways raises the growth a few cycles later from 7.4e-08 to 2.8e-07, the most of 16 tried that pile up no residue, but that gain fades. Over the last 20 of 200 more cycles the mean growth is 1.1e-09 with that haste, and 2.9e-08 without. No other step was followed so long."}}, "rev-vdW-DF2, if every adsorbate crowds every other": {"50 to 100 °C": "no growth of RuAl", "125 °C": "no growth of RuAl; the co-reactant by itself, from the clean face, goes on depositing its own metal", "150 to 650 °C": "the cycles deposit an excess of the co-reactant's metal; the co-reactant by itself, from the clean face, goes on depositing its own metal"}}, "one_simulated_cycle": {"about": "Cycle 100 of rev-vdW-DF2's simulation at 400 °C, on each nm². Only the largest amounts are given.", "doses": [{"dose": "Ru(EtCp)2", "gases_given_off_less_taken_up": {"H2(g)": 0.0081}, "left_after_its_purge": {"Al*": 8.5, "cyclo[CCCHCHCH]*": 0.55}, "change_in_solids": {"Al(s)": 0.047}}, {"dose": "Al(C2H5)3", "gases_given_off_less_taken_up": {"C2H4(g)": 1300000, "H2(g)": 660000, "Al(C2H5)3(g)": -450000, "C2H6(g)": 14000, "CH4(g)": 0.016}, "left_after_its_purge": {"Al*": 8.6, "cyclo[CCCHCHCH]*": 0.55}, "change_in_solids": {"Al(s)": 450000}}], "atoms_still_piling_up_in_each_cycle": {"C": 0.015, "H": 0.0091}}, "simulated_window_up_to_400_°C": {"rev-vdW-DF2": "none", "r²SCAN+rVV10": "none", "optB88-vdW": "none", "RPBE": "none", "agreement": "No functional has one.", "rev-vdW-DF2, if every adsorbate crowds every other": "none", "rev-vdW-DF2, if the steps whose tops weren't found have no barrier": "none"}}